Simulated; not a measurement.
{"formula": "In2Se3", "space_group": "C2/m", "property": "effective masses", "method": {"name": "r²SCAN+rVV10 without spin–orbit coupling or phonons, as the bare bands' conductivity masses, averaged over each edge's carriers at 300 K", "program": "The DFT code and BoltzTraP2 26.3.1"}, "notes": ["The layers lie in the ab plane.", "A carrier's mass is the harmonic mean over directions.", "The distance to the next band is the least at one k-point, among the states within 0.1 eV of the edge.", "Coordinates of k are in the reciprocal axes of the conventional cell."], "caution": "Some of these results are doubtful; see the notes after them.", "structure": {"cell": {"a": 13.547, "b": 3.975, "c": 10.631, "beta": 93.9}, "sites": [["In", "4i", 0.0727, 0, 0.311], ["In", "4i", 0.3386, 0, 0.1126], ["Se", "4i", 0.1208, 0, 0.7263], ["Se", "4i", 0.1413, 0, 0.0725], ["Se", "4i", 0.355, 0, 0.571]], "relaxed_in": "r²SCAN+rVV10", "starting_structure": "a calculated one from the Alexandria database"}, "values": {"electron_mass_mₑ": 0.14, "electron_masses_by_direction_mₑ": {"at 22° from [10−1]": 0.11, "along b": 0.13, "at 8° from [101]": 0.23}, "electron_mass_within_layers_mₑ": 0.15, "electron_density_of_states_mass_mₑ": 0.14, "effective_density_of_conduction_states_at_300_K_per_cm3": 1.3e+18, "conduction_bottom_at": "Γ", "distance_to_the_next_conduction_band_eV": 0.63, "hole_mass_mₑ": 0.83, "hole_masses_by_direction_mₑ": {"at 3° from [10−1]": 0.38, "at 17° from [101]": 1.7, "along b": 2.8}, "hole_mass_within_layers_mₑ": 0.85, "hole_density_of_states_mass_mₑ": 1.9, "effective_density_of_valence_states_at_300_K_per_cm3": 6.5e+19, "valence_top_at": "near k = (0, 0.27, 0)", "distance_to_the_next_valence_band_eV": 0.56}, "measured": ["Measured on In2Se3 (phase not stated): electron mass 0.24 m_e."], "ground_state": {"method": "r²SCAN+rVV10", "program": "dft", "energy_above_hull_meV_per_atom": 85, "magnetic_order": "none"}, "notes_on_the_results": {"notes": ["The gap of these bands, 0.48 eV, is well under HSE06's with spin–orbit coupling, 0.91, so a light band's mass is probably too light.", "The remaining notes are on the crystal's structure and ground state.", "The crystal lies 85 meV per atom above another structure of this formula, one built by analogy with a form of In₂S₃, in space group I4_1/amd.", "Another structure of this formula, a measured one (COD 2106380) in space group P6_1, lies 81 meV per atom below the crystal.", "In r²SCAN+rVV10, a gap as narrow as this crystal's is often half the real one, or less."], "on_the_method": {"known_error": "These bands' gap is far from HSE06's, which our tests don't cover, and a light band's mass can then be off by a factor of two or more."}}, "run_times": {"this_property": ["r²SCAN+rVV10 single point with band energies, 6 runs (10 atoms, 96 k-points): from 9 s (bands at 56 k-points) to 38 s (bands at 320 k-points) on 16 vCPUs, summing to 2.3 min.", "r²SCAN+rVV10 single point with band energies (10 atoms, 96 k-points, bands at 1 k-point): 17 s on 4 vCPUs (Intel Xeon).", "BoltzTraP2, band interpolation and Boltzmann transport (10 atoms, 2 bands, 781 irreducible k-points): 24 s on 4 vCPUs (AMD EPYC).", "Together these used 40 vCPU-minutes."]}}